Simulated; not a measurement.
{"formula": "MgZrPtAu", "space_group": "F-43m", "property": "optical response and colour of a metal", "method": {"name": "r²SCAN", "program": "dft", "known_error": "In our tests on 21 metals, its reflectance near 633 nm missed the measured one by 4 percentage points in the median, but by 19 to 28 in copper, TiN and AuAl₂, and in an earlier test by 38 in VN."}, "notes": ["The spectrum is that of independent particles, without local fields or spin–orbit coupling. The free electrons' damping isn't calculated, but taken as 0.1 eV. The transitions between bands are smeared by 0.1 eV, and their lifetimes, which would smooth peaks and dips, are left out.", "A reflectance is a flat surface's at normal incidence, and the colour is that of its mirror reflection in daylight. They and ε are means over polarisations. The film is free-standing and has that mean ε, and the sunlight is AM1.5G. The sphere is far smaller than the wavelength, and a value for a range is a mean over photon energy.", "r²SCAN puts the filled d bands of Au too high, so any transitions from them begin too low, in a true metal by some tenths of an eV.", "The lowest plasmon is taken as the first energy at which ε₁ rises through zero with an ε₂ under 2, or under 5 if that zero is sharp. The strongest peak of energy loss can lie far higher. Over 8 eV ε₁ often grazes zero, so the plasmon can be many eV wide, and another zero could have counted. Its energy hasn't been tested against measurement."], "values": {"unscreened_plasma_energy_of_free_electrons_eV": 5.84, "lowest_plasmon_eV": 12.43, "interband_onset_eV": null, "reflectance_percent": {"450 nm": 39, "550 nm": 42, "633 nm": 51, "650 nm": 54}, "permittivity_at_633_nm": {"ε1": -3.6, "ε2": 9.1}, "interband_ε2": {"0.5 eV": 92, "0.75 eV": 38, "1 eV": 18, "1.25 eV": 12, "1.5 eV": 8.2, "2 eV": 8.5, "3 eV": 8.2, "5 eV": 8.9}, "plasmonic_quality_−ε1/ε2_at_633_nm": 0.39, "colour_CIELAB": {"L*": 72, "a*": 3, "b*": 5, "C*": 6}, "sunlight_absorbed_by_an_opaque_piece_percent": 38, "daylight_through_a_10_nm_film_percent": 42, "absorption_of_a_small_sphere_in_water_um2_per_um3": {"400 to 700 nm": 24, "700 to 1350 nm": 6.9}, "mean_interband_ε2_from_800_to_2500_nm": 28}, "structure": {"cell": {"a": 6.605}, "sites": [["Mg", "4a", 0, 0, 0], ["Zr", "4b", 0.5, 0.5, 0.5], ["Pt", "4c", 0.25, 0.25, 0.25], ["Au", "4d", 0.75, 0.75, 0.75]], "relaxed_in": "r²SCAN", "starting_structure": "a calculated one from the Alexandria database"}, "ground_state": {"method": "r²SCAN", "program": "dft", "energy_above_hull_meV_per_atom": 84, "magnetic_order": "none"}, "notes_on_the_results": {"notes": ["The mean ε₁ first rises through zero at 2.33 eV, but with an ε₂ of 9.8 that is too damped to count as a plasmon. The lowest zero that is sharp, or has little loss, is the plasmon at 12.43 eV.", "Up to 8 eV, the mean ε₂ of the transitions between bands has local peaks of 13 at 3.8 eV and 11 at 5.5 eV. It is already over 1 at 0.3 eV, the lowest energy that is looked at, so no onset is given. A clear window, in which it stays under 1 just above the plasmon, is looked for only where the plasmon lies under 5 eV.", "Between 0.5 and 5 eV, a small sphere of it in water absorbs with its most prominent peak at 2.92 eV, where its cross-section for each volume is 28 μm² per μm³ and ε is 1.4 + 8.5i. By 5 eV that cross-section has risen further, to 43. The sphere's plasmon needs ε₁ near −3.5 and a small ε₂."]}, "run_times": {"this_property": ["r²SCAN single point with independent-particle optics (4 atoms, 9×9×9 k-mesh, 63 bands, k·p interpolation between the k-points): 38 s on 4 vCPUs (Intel Xeon)."]}}